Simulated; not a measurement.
{"molecule": "Nb(OMe)3", "what": "The cross section and rate for the ionisation of trimethoxoniobium by electrons, with its polarisability, in the gas", "formula": "C3H9NbO3", "ligands": {"OMe": "methoxo"}, "about": "Each species is calculated as one molecule in vacuum, in its lowest form found. Molecules are chosen to fill series, and some have never been made.", "series": ["The ions of M(OMe)3, in the gas", "The ions of NbX3, in the gas", "The ions of Nb(OMe)ₙ, in the gas"], "method": {"structure": "The lowest form found of the neutral, a singlet, from starts that the learned potential OrbMol-v2 proposed. It was relaxed in ωB97X-D3(BJ), in PySCF.", "cross_section": "The binary-encounter-Bethe (BEB) model of Kim and Rudd (Phys. Rev. A 50, 3954), a formula with no fitted constant, on the binding and kinetic energies of Hartree–Fock orbitals from PySCF 2.15.1. Those are in def2-TZVP. The level with the largest share (99%) of the orbital that ωB97X-D3(BJ)'s ion lacks is moved to ωB97M-V's vertical ionisation energy, as is any that lies above that, and the others keep Hartree–Fock's energies, which are often too deep. The rates depend strongly on those levels, so they're rougher than the peak. It's the total over all the ions that a collision gives, but leaves out excitation followed by autoionisation. Orbitals of like energies are listed together. Atoms beyond Ne have that basis uncontracted, and SBKJC core potentials, after Huo and Kim (Chem. Phys. Lett. 319, 576). Ionisation from those cores is left out.", "on_G₀W₀'s_levels": "The same sum, on ωB97X-D3(BJ)'s orbitals in that basis, with their binding energies from PySCF's G₀W₀ (density-fitted, by analytic continuation), and with no level moved. Each estimates a band of the photoelectron spectrum, without spin–orbit coupling, though beyond about 20 eV a real band often breaks up into satellites. Levels that DFT puts deeper than 40 eV only keep DFT's energies, and are marked so. A level's make-up is Löwdin's, in the free atoms' orbitals.", "dipole_and_polarisability": "ωB97M-V without its VV10 term, in PySCF, with all electrons in x2c-TZVPPall and diffuse functions. The polarisability is the electronic part alone, from the dipole in small static fields."}, "checks_against_measurements": ["On 1 measured peak cross section of a transition metal's compound, BEB on Hartree–Fock's levels is off by 0.30 Å² (2.0%), but that is too few to judge. BEB on G₀W₀'s levels is off by 9.7%.", "The rates, and the cross sections away from the peak, aren't checked.", "On 23 measured first photoelectron bands of transition metals' compounds (mostly closed shells), G₀W₀ is off by a mean of 0.25 eV (2.6%) and at most 0.7 eV, which passes the limit of 5% that was set beforehand. Their deeper levels aren't checked.", "On 16 measured polarisabilities (of hydrides, halides, three metallocenes and OsO4), ωB97M-V is off by a mean of 0.31 Å³ (3.6%), which passes the limit of 6% that was set beforehand, as do its trends. It had no case like this one, so this counts as unchecked."], "vertical_ionisation_energy_eV": {"ωB97M-V": 5.89, "PBE0-D3(BJ)": 5.62, "r²SCAN-D4": 5.45, "B2GP-PLYP-D3(BJ)": 5.67, "CCSD(T)": 5.82}, "Hartree–Fock_orbitals_[binding_eV,kinetic_eV,electrons]": [[6.9, 36.0, 2, "moved to the ionisation energy"], [11.9, 52.7, 4], [12.5, 48.6, 8], [16.5, 43.7, 4], [16.8, 34.8, 8], [17.4, 45.4, 4], [17.5, 51.1, 2], [24.7, 44.4, 6], [35.6, 71.7, 6], [45.6, 45.7, 2], [47.0, 45.5, 4], [75.7, 31.0, 2], [306.8, 436.0, 6], [559.1, 794.4, 6]], "BEB_cross_section_Å²": {"8 eV": 0.906, "10 eV": 1.65, "12 eV": 2.25, "15 eV": 3.89, "20 eV": 7.15, "30 eV": 12.5, "50 eV": 17.0, "70 eV": 18.3, "100 eV": 18.1, "200 eV": 14.8, "500 eV": 8.88, "1000 eV": 5.43}, "its_peak": {"eV": 80, "Å²": 18.4}, "BEB_rate_coefficient_for_Maxwellian_electrons_m³_per_s": {"kT = 2 eV": {"value": 2e-15, "with_the_methods'_highest_and_lowest_ionisation_energies": [2e-15, 2.8e-15]}, "kT = 3 eV": {"value": 8.2e-15, "with_the_methods'_highest_and_lowest_ionisation_energies": [8.2e-15, 1e-14]}, "kT = 5 eV": {"value": 3.3e-14, "with_the_methods'_highest_and_lowest_ionisation_energies": [3.3e-14, 3.8e-14]}, "kT = 10 eV": {"value": 1.4e-13, "with_the_methods'_highest_and_lowest_ionisation_energies": [1.4e-13, 1.5e-13]}}, "on_G₀W₀'s_levels": {"G₀W₀_levels_[binding_eV,kinetic_eV,electrons,make-up]": [[5.7, 33.4, 2, "67% Nb 4d, 30% Nb 5s"], [10.6, 56.2, 4, "74% O 2p"], [11.3, 51.1, 8, "58% O 2p"], [15.3, 41.2, 4, "41% C 2p, 33% O 2p"], [15.5, 33.6, 8, "48% C 2p, 24% O 2p"], [15.9, 49.5, 6, "48% O 2p, 25% C 2p"], [22.1, 46.6, 6, "36% C 2s, 30% H 1s"], [30.2, 72.0, 6, "63% O 2s"], [40.7, 45.9, 2, "99% Nb 4p", "DFT's"], [42.1, 45.1, 4, "92% Nb 4p", "DFT's"], [66.7, 31.1, 2, "97% Nb 4s", "DFT's"], [280.9, 435.6, 6, "99% C 1s", "DFT's"], [523.0, 793.8, 6, "100% O 1s", "DFT's"]], "BEB_cross_section_Å²": {"8 eV": 1.12, "10 eV": 1.94, "12 eV": 3.01, "15 eV": 5.08, "20 eV": 9.27, "30 eV": 15.2, "50 eV": 20.1, "70 eV": 21.2, "100 eV": 20.8, "200 eV": 16.7, "500 eV": 9.96, "1000 eV": 6.07}, "its_peak": {"eV": 75, "Å²": 21.3}, "BEB_rate_coefficient_for_Maxwellian_electrons_m³_per_s": {"kT = 2 eV": 2.6e-15, "kT = 3 eV": 1.1e-14, "kT = 5 eV": 4.3e-14, "kT = 10 eV": 1.7e-13}, "agreement": "Its first level, at 5.69 eV, is 3% below ωB97M-V's vertical ionisation energy. Its peak is 16% above that on Hartree–Fock's levels, and its rate at kT = 3 eV is 29% above theirs."}, "in_ωB97M-V": {"dipole_moment_D": 0.04, "mean_polarisability_Å³": 17.0}, "atoms_in_ωB97X-D3(BJ)_Å": "Nb 0.000 0.000 0.000; C 1.444 2.562 1.390; O 0.819 1.467 0.782; H 0.960 3.499 1.070; H 2.509 2.596 1.105; H 1.373 2.482 2.488; C -1.451 -2.242 1.857; O -0.826 -1.275 1.062; H -2.302 -2.689 1.315; H -1.824 -1.786 2.789; H -0.734 -3.039 2.114; C 0.044 -0.357 -3.233; O 0.018 -0.200 -1.842; H 1.039 -0.091 -3.627; H -0.710 0.299 -3.700; H -0.177 -1.402 -3.504", "run_times": ["ωB97X-D3(BJ) relaxations of a neutral species, with its vibrations, and its single points in four functionals and with spin–orbit coupling, and its ions at that structure, its Hartree–Fock orbitals and its dipole in small fields, in PySCF (16 atoms): 1,002 s on 8 vCPUs (AMD EPYC).", "ωB97X-D3(BJ) single points of a neutral and its cation, with the neutral's Hartree–Fock orbitals and G0W0 levels, in PySCF (16 atoms): 112 s on 8 vCPUs (AMD EPYC)."]}